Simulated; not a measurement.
{"formula": "Hf8FeZn2", "space_group": "C2/m", "property": "Bader charges", "method": {"name": "r²SCAN, with Bader's analysis of the density", "program": "our DFT code", "known_error": "In our tests on over 100 crystals, our DFT code's and VASP's mean charges of an element differed by 0.01 e in the median, and by about 0.3 e at most, in perchlorates, where our DFT code's match a calculation with all the electrons."}, "notes": ["Sites are numbered by element in the order of the structure's list, and are given only where an element's atoms differ by 0.05 e or more.", "A Bader charge is not an oxidation state: in a salt it's usually smaller, and in an alloy it also counts how the atoms share the space.", "Our own script averages the atoms' charges, and gives any maximum of the density on a bond between two like atoms of a non-metal or metalloid to those atoms.", "Electrons between the atoms, as in an electride, count as an atom's unless the density has a maximum there.", "The values leave out spin–orbit coupling.", "The remaining notes are on the crystal's structure and ground state.", "r²SCAN puts the magnetic metals Cr, Fe and Co too low in energy beside many of their compounds, so one that has been made can seem unstable, most of all where that element is among its competing phases.", "r²SCAN can give a metal moments that are too large, or that the real one lacks, and can choose the wrong order."], "caution": "The crystal's structure or ground state is in some doubt; see the notes after the results.", "structure": {"cell": {"a": 15.729, "b": 4.638, "c": 5.913, "beta": 93.67}, "sites": [["Hf", "4i", 0.0894, 0, 0.4295], ["Hf", "4i", 0.166, 0, 0.9121], ["Hf", "4i", 0.2925, 0, 0.4024], ["Hf", "4i", 0.4698, 0, 0.2471], ["Fe", "2a", 0, 0, 0], ["Zn", "4i", 0.3474, 0, 0.8496]], "relaxed_in": "r²SCAN", "starting_structure": "a calculated one from the Alexandria database"}, "values": {"mean_charges_e": {"Hf": 0.53, "Fe": -1.56, "Zn": -1.34}, "charges_of_unlike_sites_e": {"Hf1": 0.5, "Hf2": 0.86, "Hf3": -0.02, "Hf4": 0.78}, "mean_basin_volumes_Å3": {"Hf": 19.1, "Fe": 20.4, "Zn": 21.1}}, "ground_state": {"method": "r²SCAN", "program": "our DFT code", "energy_above_hull_meV_per_atom": 79, "magnetic_order": "ferromagnetic", "kind_of_order_is_decided_in_this_method": false}, "notes_on_the_results": {"notes": ["The remaining notes are on the crystal's structure and ground state.", "The magnetic order is undecided, since the lowest states are too close to rank with confidence."]}, "run_times": {"this_property": ["Our DFT code, r²SCAN single point with Bader charges (11 atoms, 480 k-points, spin-polarised): 4.9 min on 16 vCPUs (Intel Xeon)."]}}